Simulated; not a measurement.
{"formula": "VMo3Se8", "space_group": "P-6m2", "property": "magnetic moments under pressure", "method": {"name": "r²SCAN+rVV10, from cells of slightly less and more volume with the shape and atoms relaxed, at 0 K", "program": "dft", "known_error": "In our tests of r²SCAN on three strongly magnetic metals, the net moment's fall with pressure was within 12% of the measured one in two of them, but three times too small in YFe₂, and in 29 crystals whose d ln m/d ln V was 1 or more, another meta-GGA found no magnetic order in half, and typically differed by a factor of two in the rest."}, "notes": ["Its molecules, chains or layers are only weakly bound to one another, so the modulus, and any slope per GPa, is rough.", "The remaining notes are on the crystal's structure and ground state.", "r²SCAN+rVV10 can give a metal moments that are too large, or that the real one lacks, and can choose the wrong order."], "caution": "The crystal's structure or ground state is in some doubt; see the notes after the results.", "structure": {"cell": {"a": 3.315, "c": 26.051}, "sites": [["V", "1a", 0, 0, 0], ["Mo", "1d", "1/3", "2/3", 0.5], ["Mo", "2g", 0, 0, 0.2496], ["Se", "2g", 0, 0, 0.4365], ["Se", "2h", "1/3", "2/3", 0.0609], ["Se", "2i", "2/3", "1/3", 0.1862], ["Se", "2i", "2/3", "1/3", 0.3131]], "relaxed_in": "r²SCAN+rVV10", "starting_structure": "a calculated one, made by putting other elements into a structure from the Materials Project or the Crystallography Open Database and relaxing it with the learned potential PET-OMat"}, "values": {"log_moment_slope_with_log_volume": 0.6, "hydrostatic_bulk_modulus_GPa": 34.7}, "ground_state": {"method": "r²SCAN+rVV10", "program": "dft", "energy_above_hull_meV_per_atom": 3, "magnetic_order": "ferromagnetic", "kind_of_order_is_decided_in_this_method": false}, "notes_on_the_results": {"notes": ["With 2% less and more volume (steps of 0.02 in ln V), and the shape and atoms relaxed, in the same magnetic order, the pressure changes by +0.78 and −0.61 GPa, which is a bulk modulus of 34.7 GPa. Each 1% of volume changes a by 0.10% and c by 0.79%.", "The integral of the spin density's size, which is 0.13 μB per atom, changes by −1.28% when squeezed and by +1.12% when stretched, so d ln m/d ln V is 0.60. The net moment changes by −0.004 and +0.003 μB per formula unit.", "The remaining notes are on the crystal's structure and ground state.", "The magnetic order is undecided, since the lowest states are too close to rank with confidence.", "The V ions lie on a symmetry axis and, by a rough count from the net moment, may have their d level partly filled, and no run started from a Jahn–Teller distortion that alternates from ion to ion. So r²SCAN+rVV10 could have missed a gap that needs such a distortion, or an order of the orbitals or charges.", "The ground state's bands, in r²SCAN+rVV10, touch or overlap only slightly, and that functional can close a real gap."]}, "run_times": {"this_property": ["r²SCAN+rVV10 relaxation in a fixed cell, 5 runs (12 atoms, 450 k-points, spin-polarised): from 38 s (1 step) to 90 s (4 steps) on 16 vCPUs (AMD EPYC), summing to 6.0 min."]}}